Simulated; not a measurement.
{"formula": "CoCO3", "space_group": "Pnma", "property": "phonon spectrum", "method": {"name": "harmonic phonons by finite displacements in r²SCAN+U", "program": "The DFT code for the forces and phonopy 4.13 for the interpolation, with our own scripts for the force constants and sums", "known_error": "In our tests of r²SCAN on magnetic insulators, mostly with a U, the highest optical frequency at Γ, without any longitudinal shift, was typically 1% from the measured one and at worst 35% (17 crystals), and the entropy, which lacks the spins' part, up to 22% too low (4)."}, "notes": ["The force constants are from frozen waves at 8 distinct wavevectors, on a superlattice that is at least 8 Å across.", "The LO–TO splitting is from Born charges and ε∞ found by perturbation theory with PBEsol+U, on the crystal as relaxed in PBEsol+U, with a U of 3.32 eV on Co, so the longitudinal modes and the highest frequency are less sure than the rest.", "The optical frequencies at Γ are without the shift of the longitudinal modes.", "On a superlattice under 10 Å across the displacements may be off by 5% or more, since it has few of the long waves on which they rest.", "The sums over the modes are given whether or not the crystal survives to each temperature, and leave out anharmonicity, thermal expansion and the spins' part.", "An instability between the calculated wavevectors could be missed, as could a weak one to a uniform strain.", "The Debye temperature is that of a Debye spectrum with the same mean frequency, and can lie far from the usual one, which rests on the sound waves.", "The dispersion's lines are in the reciprocal axes of the conventional cell, and run from Γ up to the wave that doubles the primitive cell. A point with * is interpolated, which is least sure for the lowest branches, and can make a real mode imaginary. At ζ = 0 the longitudinal modes have their shift for that direction. On a superlattice under 10 Å across, a low mode with * can be off by half or more, as one was in our test of HfVGe.", "Wavevectors q are in the reciprocal axes of the conventional cell.", "The remaining notes are on the crystal's structure and ground state.", "In our tests on oxides, the gap in r²SCAN with a U missed measured ones by 0.5 eV on average, and was about as often too wide as too narrow.", "r²SCAN+U can choose the wrong magnetic order, or give one to a crystal that really has none."], "values": {"has_imaginary_modes": false, "highest_frequency_cm-1": 1573, "optical_frequencies_at_gamma_cm-1": [112, 134, 140, 145, 169, 169, 177, 195, 195, 197, 207, 208, 213, 215, 220, 227, 230, 256, 265, 280, 282, 293, 298, 303, 305, 310, 317, 350, 373, 386, 389, 398, 450, 675, 678, 681, 682, 715, 726, 734, 739, 864, 867, 870, 870, 1092, 1094, 1097, 1101, 1369, 1376, 1403, 1438, 1441, 1449, 1467, 1531], "highest_longitudinal_frequency_at_gamma_cm-1": 1573, "frequencies_at_zone_boundary_cm-1": {"q = (0, 1/2, 0)": [69, 69, 97, 97, 148, 148, 152, 152, 166, 166, 177, 177, 201, 201, 210, 210, 216, 216, 229, 229, 259, 259, 276, 276, 294, 294, 304, 304, 358, 358, 359, 359, 383, 383, 435, 435, 678, 678, 680, 680, 728, 728, 730, 730, 866, 866, 870, 870, 1096, 1096, 1096, 1096, 1385, 1385, 1446, 1446, 1451, 1451, 1534, 1534], "q = (1/2, 0, 0)": [87, 87, 93, 93, 146, 146, 154, 154, 161, 161, 184, 184, 204, 204, 220, 220, 229, 229, 233, 233, 259, 259, 282, 282, 288, 288, 298, 298, 327, 327, 367, 367, 399, 399, 424, 424, 675, 675, 682, 682, 722, 722, 735, 735, 869, 869, 879, 879, 1094, 1094, 1098, 1098, 1369, 1369, 1438, 1438, 1466, 1466, 1477, 1477], "q = (1/2, 0, 1/2)": [114, 114, 124, 124, 156, 156, 161, 161, 176, 176, 178, 178, 186, 186, 218, 218, 238, 238, 239, 239, 241, 241, 257, 257, 302, 302, 302, 302, 356, 356, 360, 360, 367, 367, 399, 399, 666, 666, 679, 679, 734, 734, 736, 736, 866, 866, 868, 868, 1095, 1095, 1097, 1097, 1406, 1406, 1423, 1423, 1474, 1474, 1525, 1525], "q = (1/2, 1/2, 1/2)": [117, 117, 117, 117, 148, 148, 148, 148, 183, 183, 183, 183, 216, 216, 216, 216, 230, 230, 230, 230, 263, 263, 263, 263, 283, 283, 283, 283, 355, 355, 355, 355, 390, 390, 390, 390, 671, 671, 671, 671, 737, 737, 737, 737, 867, 867, 867, 867, 1096, 1096, 1096, 1096, 1413, 1413, 1413, 1413, 1502, 1502, 1502, 1502], "q = (1/2, 1/2, 0)": [117, 117, 117, 117, 132, 132, 132, 132, 178, 178, 178, 178, 201, 201, 201, 201, 238, 238, 238, 238, 268, 268, 268, 268, 294, 294, 294, 294, 337, 337, 337, 337, 420, 420, 420, 420, 678, 678, 678, 678, 729, 729, 729, 729, 872, 872, 872, 872, 1096, 1096, 1096, 1096, 1420, 1420, 1420, 1420, 1467, 1467, 1467, 1467], "q = (0, 1/2, 1/2)": [118, 118, 134, 134, 147, 147, 153, 153, 171, 171, 190, 190, 198, 198, 208, 208, 236, 236, 245, 245, 247, 247, 268, 268, 274, 274, 284, 284, 335, 335, 360, 360, 385, 385, 412, 412, 670, 670, 673, 673, 735, 735, 737, 737, 864, 864, 872, 872, 1094, 1094, 1096, 1096, 1385, 1385, 1436, 1436, 1506, 1506, 1520, 1520], "q = (0, 0, 1/2)": [125, 125, 133, 133, 151, 151, 165, 165, 170, 170, 185, 185, 204, 204, 218, 218, 218, 218, 226, 226, 260, 260, 263, 263, 278, 278, 288, 288, 324, 324, 374, 374, 388, 388, 405, 405, 668, 668, 677, 677, 732, 732, 738, 738, 864, 864, 872, 872, 1095, 1095, 1097, 1097, 1382, 1382, 1450, 1450, 1474, 1474, 1542, 1542]}, "dispersion_cm-1": {"(ζ, 0, 0)": {"ζ = 0": [0, 0, 0, 112, 134, 140, 145, 169, 169, 177, 195, 195, 197, 207, 208, 215, 220, 221, 230, 255, 256, 265, 282, 293, 298, 298, 303, 305, 310, 317, 350, 386, 389, 398, 408, 450, 675, 678, 681, 682, 715, 726, 734, 739, 864, 870, 871, 883, 1092, 1094, 1097, 1101, 1369, 1376, 1403, 1437, 1441, 1449, 1497, 1531], "ζ = 1/4*": [45, 49, 87, 121, 124, 128, 141, 161, 177, 179, 186, 196, 197, 207, 207, 224, 226, 227, 231, 240, 253, 268, 276, 287, 298, 298, 298, 302, 308, 337, 344, 389, 390, 401, 406, 443, 675, 677, 682, 683, 717, 725, 734, 738, 866, 870, 874, 882, 1093, 1095, 1097, 1100, 1367, 1373, 1422, 1438, 1438, 1459, 1491, 1511], "ζ = 1/2": [87, 87, 93, 93, 146, 146, 154, 154, 161, 161, 184, 184, 204, 204, 220, 220, 229, 229, 233, 233, 259, 259, 282, 282, 288, 288, 298, 298, 327, 327, 367, 367, 399, 399, 424, 424, 675, 675, 682, 682, 722, 722, 735, 735, 869, 869, 879, 879, 1094, 1094, 1098, 1098, 1369, 1369, 1438, 1438, 1466, 1466, 1477, 1477]}, "(0, ζ, 0)": {"ζ = 0": [0, 0, 0, 113, 134, 140, 145, 169, 171, 177, 195, 195, 197, 207, 213, 215, 216, 220, 227, 230, 256, 265, 280, 282, 293, 298, 303, 305, 317, 350, 368, 373, 386, 395, 398, 450, 675, 678, 681, 682, 715, 726, 734, 740, 864, 867, 870, 871, 1092, 1094, 1097, 1101, 1369, 1403, 1437, 1441, 1449, 1467, 1520, 1531], "ζ = 1/4*": [35, 50, 80, 99, 131, 145, 146, 157, 170, 180, 186, 198, 201, 205, 207, 211, 212, 219, 223, 246, 249, 256, 271, 283, 295, 296, 299, 313, 334, 352, 367, 372, 376, 392, 415, 447, 676, 679, 680, 682, 719, 727, 733, 737, 865, 867, 870, 870, 1093, 1095, 1097, 1099, 1374, 1397, 1441, 1443, 1448, 1462, 1526, 1534], "ζ = 1/2": [69, 69, 97, 97, 148, 148, 152, 152, 166, 166, 177, 177, 201, 201, 210, 210, 216, 216, 229, 229, 259, 259, 276, 276, 294, 294, 304, 304, 358, 358, 359, 359, 383, 383, 435, 435, 678, 678, 680, 680, 728, 728, 730, 730, 866, 866, 870, 870, 1096, 1096, 1096, 1096, 1385, 1385, 1446, 1446, 1451, 1451, 1534, 1534]}, "(0, 0, ζ)": {"ζ = 0": [0, 0, 0, 112, 134, 140, 145, 169, 169, 177, 195, 196, 197, 208, 213, 215, 220, 224, 227, 230, 265, 280, 282, 282, 293, 298, 305, 310, 313, 317, 373, 384, 386, 389, 398, 450, 675, 678, 682, 682, 715, 726, 734, 739, 864, 867, 871, 876, 1092, 1094, 1097, 1102, 1369, 1376, 1403, 1437, 1441, 1467, 1531, 1573], "ζ = 1/4*": [66, 84, 124, 128, 129, 151, 161, 166, 167, 170, 193, 193, 195, 201, 209, 219, 221, 224, 226, 239, 258, 263, 273, 274, 280, 295, 296, 299, 309, 340, 353, 381, 386, 391, 402, 433, 671, 674, 676, 682, 722, 731, 737, 738, 864, 866, 871, 874, 1091, 1096, 1098, 1099, 1366, 1399, 1406, 1456, 1458, 1497, 1501, 1566], "ζ = 1/2": [125, 125, 133, 133, 151, 151, 165, 165, 170, 170, 185, 185, 204, 204, 218, 218, 218, 218, 226, 226, 260, 260, 263, 263, 278, 278, 288, 288, 324, 324, 374, 374, 388, 388, 405, 405, 668, 668, 677, 677, 732, 732, 738, 738, 864, 864, 872, 872, 1095, 1095, 1097, 1097, 1382, 1382, 1450, 1450, 1474, 1474, 1542, 1542]}}, "density_of_states": {"bin_width_cm-1": 100, "percent_of_modes": [2, 19, 24, 11, 3, 0, 7, 7, 7, 0, 7, 0, 0, 3, 8, 3]}, "mean_frequency_cm-1": 564, "mean_frequency_by_element_cm-1": {"Co": 197, "C": 1014, "O": 536}, "debye_temperature_of_the_mean_frequency_K": 1081, "widest_gap_cm-1": 263, "branch_groups": [{"branches": 36, "range_cm-1": [0, 450], "kinetic_energy_percent": {"O": 60, "Co": 33}}, {"branches": 4, "range_cm-1": [666, 683], "kinetic_energy_percent": {"O": 90}}, {"branches": 4, "range_cm-1": [715, 740], "kinetic_energy_percent": {"O": 93}}, {"branches": 4, "range_cm-1": [864, 883], "kinetic_energy_percent": {"C": 75, "O": 25}}, {"branches": 4, "range_cm-1": [1091, 1102], "kinetic_energy_percent": {"O": 100}}, {"branches": 8, "range_cm-1": [1365, 1573], "kinetic_energy_percent": {"C": 73, "O": 27}}], "zero_point_energy_meV_per_atom": 104.8, "vibrational_free_energy_meV_per_atom": {"50 K": 105, "100 K": 104, "200 K": 97, "298 K": 84, "600 K": 14, "1000 K": -128}, "vibrational_entropy_J_per_K_mol_atoms": {"50 K": 0.7, "100 K": 3.4, "200 K": 10.0, "298 K": 15.5, "600 K": 28.2, "1000 K": 39.4}, "isochoric_heat_capacity_J_per_K_mol_atoms": {"50 K": 1.9, "100 K": 6.5, "200 K": 12.3, "298 K": 15.4, "600 K": 20.6, "1000 K": 23.0}, "isochoric_specific_heat_at_298_K_J_per_g_K": 0.649, "mean_on_site_force_constant_N_per_m": {"Co": 163, "C": 890, "O": 405}, "rms_displacement_along_one_axis_at_298_K_Å": {"Co": 0.077, "C": 0.074, "O": 0.088}, "rms_displacement_along_one_axis_at_0_K_Å": {"Co": 0.042, "C": 0.049, "O": 0.057}, "rms_displacement_by_axis_at_298_K_Å": {"Co": {"a": 0.081, "b": 0.071, "c": 0.079}, "C": {"a": 0.078, "b": 0.07, "c": 0.073}, "O": {"a": 0.097, "b": 0.081, "c": 0.086}}}, "measured": ["Measured on CoCO3 (R-3c): heat capacity 80.1 J/(mol K) (298 K).", "Measured on CoCO3 (hexagonal, R-3c): standard entropy 89 J/(mol K).", "Measured on CoCO3 (R-3c): standard entropy 89 J/(mol K), or 17.8 J/(K·mol of atoms) (298 K)."], "structure": {"cell": {"a": 5.885, "b": 7.594, "c": 4.33}, "sites": [["Co", "4a", 0, 0, 0], ["C", "4c", 0.1312, 0.25, 0.4991], ["O", "4c", 0.0426, 0.25, 0.2304], ["O", "8d", 0.1806, 0.1033, 0.6333]], "relaxed_in": "r²SCAN+U (U = 2.3 eV on Co)", "starting_structure": "a calculated one from the Open Quantum Materials Database"}, "ground_state": {"method": "r²SCAN+U", "program": "dft", "energy_above_hull_meV_per_atom": 34, "magnetic_order": "antiferromagnetic"}, "notes_on_the_results": {"notes": ["The zone's boundary is listed only where a wave doubles the cell. The softest mode there has 55% of its kinetic energy on Co and 38% on O, and moves the atoms mostly along a.", "The forces are those of its calculated antiferromagnetic order at 0 K.", "The remaining notes are on the crystal's structure and ground state.", "The crystal lies 34 meV per atom above another structure of this formula, a measured one (COD 9007713) in space group R-3c."]}, "run_times": {"this_property": ["r²SCAN+U single point, 81 runs (spin-polarised): from 19 s (20 atoms, 96 k-points) to 4.5 min (40 atoms, 48 k-points) on 16 vCPUs, summing to 88 min.", "PBEsol+U single point, 4 runs (20 atoms, spin-polarised): from 5 s (36 k-points, light settings) to 20 s (48 k-points) on 4 vCPUs (AMD EPYC), summing to 38 s.", "PBEsol+U single point (20 atoms, 200 k-points, spin-polarised): 16 s on 16 vCPUs (Intel Xeon).", "PBEsol+U search for the lowest filling of the orbitals, 2 runs (20 atoms, 18 k-points, spin-polarised, light settings): 7 to 23 s each on 4 vCPUs (AMD EPYC).", "PBEsol+U relaxation (20 atoms, 48 k-points, spin-polarised, 7 steps): 12 s on 16 vCPUs (AMD EPYC).", "PBEsol+U single point with band energies, 2 runs (20 atoms, 200 k-points, spin-polarised): 17 s (bands at 14 k-points) and 23 s (bands at 118 k-points) on 16 vCPUs (Intel Xeon).", "PBEsol+U DFPT permittivity and Born charges with their ground state (20 atoms, 80 k-points, further k-points of its own for the field's response, spin-polarised): 97 s on 16 vCPUs (AMD EPYC).", "phonopy, phonon spectrum and thermal properties from given force constants (20 atoms): 8 s on 4 vCPUs (Intel Xeon).", "phonopy, phonon density of states from given force constants (20 atoms): 4 s on 4 vCPUs (Intel Xeon).", "phonopy, phonon dispersion from given force constants (20 atoms): 2 s on 4 vCPUs (Intel Xeon).", "Together these used 24 vCPU-hours."]}}